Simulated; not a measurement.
{"formula": "ScZn3", "space_group": "Fm-3m", "property": "orbital make-up of the electronic states", "method": {"name": "r²SCAN, with Löwdin's projections of the states", "program": "our DFT code", "known_error": "In our tests on 61 crystals, our DFT code and VASP agreed within 0.05 eV on a centre and 1 point on a share nine times in ten, but another choice of orbitals often changes a share by 10 to 60% of itself, and typically moves a centre by 0.1 eV, or by 0.3 for an early metal's d and 0.7 for a metal's p."}, "notes": ["Our DFT code projects the states on free atoms' orbitals, made orthogonal by Löwdin's method, and our own script averages over energy, so counts and shares are approximate.", "A shell's centre is the mean energy of the middle 80% of its filled states, over all its element's atoms, and its marks are the means around their 10% and 90% points. Its count includes its share of the bonds, so a formally empty shell has one too.", "In our tests against measurement (in arXiv:1505.05245 and arXiv:2007.11150), r²SCAN put the d states of Zn and Cd 1.6 to 3.2 eV too high.", "Energies are from the Fermi level, and states are counted down to −17 eV. A shell may have gaps between its marks, so its centre is a mean and needn't be a level. Weight in a distant band can pull a mark far out, and the centre too.", "Densities of states are of both spins, and are converged to about 5%, except beside narrow peaks and in dips. Those at the Fermi level are averaged over about 0.1 eV, so beside a steep edge they take in its tail.", "The d shell of Sc is wide enough to take in part of the neighbours' states, so its weight in the filled states and at the Fermi level can be too high."], "caution": "Some of these results are doubtful; see the notes after them.", "values": {"filled_shells": {"Sc 3d": {"electrons_per_atom": 2.6, "centre_eV": -2.23, "lower_mark_eV": -6.1, "upper_mark_eV": -0.5}, "Zn 3d": {"electrons_per_atom": 10.0, "centre_eV": -7.86, "lower_mark_eV": -8.3, "upper_mark_eV": -7.4}}, "states_at_the_fermi_level_per_eV_per_atom": 0.29, "mean_states_per_eV_per_atom_in_ranges_from_the_fermi_level": {"−1.5 to 0 eV": 0.33, "−0.3 to 0 eV": 0.26, "0 to 0.3 eV": 0.35, "0 to 1.5 eV": 0.42}, "shares_at_the_fermi_level_percent": {"Sc 3d": 57, "Zn 3d": 2, "the rest": 41}, "states_at_the_fermi_level_per_eV_per_atom_of_its_element": {"Sc 3d": 0.65, "Zn 3d": 0.008}}, "structure": {"cell": {"a": 6.303}, "sites": [["Sc", "4a", 0, 0, 0], ["Zn", "4b", 0.5, 0.5, 0.5], ["Zn", "8c", 0.25, 0.25, 0.25]], "relaxed_in": "r²SCAN", "starting_structure": "a calculated one from the Materials Project"}, "ground_state": {"method": "r²SCAN", "program": "our DFT code", "energy_above_hull_meV_per_atom": 46, "magnetic_order": "none"}, "notes_on_the_results": {"notes": ["Within 1.5 eV of the Fermi level the density of states, per eV and atom and averaged over about 0.1 eV, is highest (0.95) at the upper end of that range. Within 1.5 eV of the Fermi level it is lowest (0.18) at +0.60 eV.", "The rest of the states lies in shells that aren't named, such as most elements' outer s, or in no orbital, as between the atoms. At the Fermi level it is so large that the named shells are a poor description. Most metals' empty p shells aren't projected on, so their neighbours' counts and shares take in part of that weight.", "The remaining notes are on the crystal's structure and ground state.", "The crystal lies 46 meV per atom above another structure of this formula, one built by analogy with a form of LuZn₃, in space group Pnma."]}, "run_times": {"this_property": ["Our DFT code, r²SCAN single point with density of states (4 atoms, 10×10×10 k-mesh, 18×18×18 k-mesh for the density of states): 14 s on 4 vCPUs (Intel Xeon)."]}}